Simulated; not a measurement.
{"formula": "SrFeNpO5", "space_group": "C2/c", "property": "magnetic ordering temperature, exchange couplings and magnons", "method": {"name": "r²SCAN+U (U = 2.5 eV on Fe and 1 eV on Np) fit to collinear orders' energies, with a classical Monte Carlo", "program": "The DFT code and UppASD 6.0.2", "known_error": "On oxides and fluorides with a U it was mostly too low, and came within a quarter of the measured ordering temperature for 7 of 9 in our first test but only 1 of 11 in a second, where it gave 0.1 to 2 times the measured one, and it was far too high for a ferromagnetic iodide."}, "notes": ["These values belong to the calculated collinear order, which may well not be the real one, and another order would have others.", "The couplings are from the energies of collinear orders, with the relaxed crystal held. 24 runs were made, in cells of up to 32 atoms. The k-meshes have 40 to 100 points.", "The Curie–Weiss temperature is much rougher than an ordering temperature, and can have the wrong sign where couplings compete.", "With a U the couplings and magnons may still be too strong. Classical spins order too low, which can hide that in the temperature.", "The remaining notes are on the crystal's structure and ground state.", "The ground state's moments on neptunium are the spins alone, without the orbital moments that spin–orbit coupling brings. The real moments on neptunium, and their order, may be quite different, or they may vanish.", "In our tests on oxides, the gap in r²SCAN with a U missed measured ones by 0.5 eV on average, and was about as often too wide as too narrow.", "With spin–orbit coupling a gap in r²SCAN+U is usually too narrow, so it needn't be nearer the real one than the gap without.", "r²SCAN+U can choose the wrong magnetic order, or give one to a crystal that really has none."], "caution": "Some of these results are doubtful; see the notes after them.", "values": {"curie_temperature_K": null}, "structure": {"cell": {"a": 6.77, "b": 9.786, "c": 7.987, "beta": 112.99}, "sites": [["Sr", "4e", 0, 0.3239, 0.25], ["Fe", "4e", 0, 0.6835, 0.25], ["Np", "4a", 0, 0, 0], ["O", "4e", 0, 0.0712, 0.25], ["O", "8f", 0.0844, 0.1999, 0.5895], ["O", "8f", 0.1863, 0.4592, 0.9162]], "relaxed_in": "r²SCAN+U (U = 2.5 eV on Fe and 1 eV on Np)", "starting_structure": "a calculated one from the Alexandria database"}, "ground_state": {"method": "r²SCAN+U", "program": "dft", "energy_above_hull_meV_per_atom": 135, "magnetic_order": "ferromagnetic"}, "notes_on_the_results": {"notes": ["Because of the f moments of Np, none of the figures below is given as a value.", "They are fitted to E = −Σ J e·e over pairs of unit vectors, so a positive J favours parallel spins. There are 16 couplings, out to 6.8 Å, which take in those of longer bonds. Of the couplings, 7 are too small to tell from none, and taken as none. The fit misses the energies by 0.38 meV per spin, where those energies span 28 meV per spin. With only 7 of the couplings it misses by 0.96, so the others may be standing in for something else, and the results are rough. The spins are Fe 4.0 and Np 1.0 μB, by the orders' net moments. Spin–orbit coupling is left out, and the functional describes the f moments of Np badly, so what follows may be far from the truth.", "The chief couplings in meV, each with the first atom's number of such neighbours: Fe–Np +7.96 (2 at 3.66 Å), +6.55 (2 at 3.68 Å), −0.29 (2 at 4.89 Å); Np–Np −3.75 (2 at 3.99 Å), +2.09 (2 at 6.38 Å), −2.26 (2 at 6.77 Å); Fe–Fe −1.76 (2 at 4.31 Å), +2.37 (2 at 5.37 Å), +2.30 (2 at 6.77 Å).", "All of one atom's couplings add up to: Fe +34.3, Np +20.6 meV.", "Cooled in UppASD, the model ends in a spiral or canted state, 0.12 meV per spin below this order. That gain is 0.9% of the cooled state's energy. In that state the Fe–Np pairs at 3.68 Å that are parallel in this order have a mean cosine of +0.85, and the Np–Np pairs at 3.99 Å that are parallel in this order have a mean cosine of +0.48. The gain is under twice what the fit misses its own energies by, so it doesn't show which state is really lower.", "In a classical Monte Carlo (UppASD) the cooled state orders at 63 K, against 109 K in mean field. That state isn't the collinear order that was calculated. The Curie–Weiss temperature is +71 K for these classical spins.", "With the same couplings, quantum spins that all had one S would have mean-field and Curie–Weiss temperatures (S + 1)/S times as large as these classical ones. But the model's moments differ in size, and if the real spins do too, no such factor holds."]}, "run_times": {"this_property": ["r²SCAN+U single point, 24 runs (spin-polarised): from 33 s (16 atoms, 100 k-points) to 4.9 min (32 atoms, 60 k-points) on 16 vCPUs, summing to 49 min.", "UppASD, classical Heisenberg Monte Carlo temperature scan with the model's ground state (4 spins and 24 couplings per cell, supercells of some thousands of spins): 40 s on 16 vCPUs (AMD EPYC).", "Together these used 13 vCPU-hours."]}}